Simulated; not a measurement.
{"material": "amorphous Fe₇₅Co₁₅B₁₀", "nominal_atomic_percent": {"B": 10.0, "Co": 15.0, "Fe": 75.0}, "how_its_cells_were_made": "The learned potential PET-OMat-S 1.0 cooled 4 melts of about 100 atoms (starting temperature 2600 to 2800 K) at 73 to 77 K/ps, with its pressure corrected to DFT's, to 45% of their starting temperature, and then to 300 K in a few ps. VASP, in r²SCAN at one k-point, with collinear spin from a ferromagnetic start, then relaxed each glass's atoms and volume at 0 K. So fast a quench leaves more disorder than a real glass has, and the composition may really crystallise or unmix.", "cell": "Number 3 of 4. One cell's values scatter about the glass's.", "atoms_in_the_cell": {"B": 10, "Co": 14, "Fe": 73}, "structure": {"method": "A learned potential's quench, relaxed in r²SCAN by VASP.", "cubic_cell_side_angstrom": 10.286, "positions_angstrom": {"B": [[8.58, 8.15, 8.26], [9.42, 8.21, 4.93], [5.75, 0.64, 1.06], [8.58, 9.39, 1.63], [8.1, 0.58, 6.39], [5.58, 2.84, 3.53], [3.66, 10.24, 3.71], [3.36, 3.24, 0.95], [1.42, 3.87, 6.4], [1.48, 7.52, 2.68]], "Co": [[0.63, 1.38, 2.64], [2.2, 5.76, 3.53], [7.66, 10.17, 4.45], [9.65, 3.95, 6.06], [6.24, 4.99, 1.88], [1.22, 5.74, 5.6], [5.77, 1.88, 9.29], [3.88, 6.79, 5.34], [9.95, 6.85, 3.38], [6.28, 4.22, 8.46], [8.79, 4.1, 8.29], [9.42, 6.66, 9.64], [9.34, 1.87, 4.35], [7.68, 7.89, 3.95]], "Fe": [[3.54, 5.72, 1.62], [8.83, 5.0, 1.68], [2.95, 1.6, 2.47], [5.44, 7.28, 0.84], [4.99, 8.41, 7.09], [1.87, 9.52, 2.78], [7.56, 3.27, 2.99], [7.51, 3.29, 0.14], [5.61, 0.82, 3.24], [10.13, 4.34, 10.14], [5.4, 9.48, 9.84], [8.04, 6.21, 7.61], [4.24, 0.66, 7.84], [3.21, 9.05, 8.91], [6.95, 2.22, 5.09], [7.76, 8.63, 6.36], [9.82, 9.5, 3.29], [7.94, 7.17, 1.74], [0.05, 8.27, 1.23], [7.53, 2.08, 7.69], [6.59, 9.18, 1.98], [7.69, 5.52, 3.77], [3.49, 2.9, 8.95], [0.71, 8.52, 9.18], [9.37, 10.15, 8.15], [6.45, 6.75, 5.62], [7.29, 4.36, 6.26], [9.96, 0.27, 0.51], [1.67, 0.61, 4.76], [1.58, 0.88, 8.78], [9.53, 2.05, 9.26], [3.31, 4.39, 5.4], [0.78, 6.04, 1.37], [1.93, 10.11, 0.61], [6.44, 7.53, 8.69], [7.63, 0.76, 0.04], [9.1, 6.26, 5.52], [8.07, 8.68, 10.1], [1.54, 3.02, 4.45], [6.94, 9.98, 8.14], [1.49, 2.32, 0.32], [7.25, 5.67, 10.07], [3.81, 1.1, 0.13], [2.89, 4.84, 7.67], [2.61, 7.78, 0.79], [9.83, 10.03, 5.64], [1.07, 3.33, 8.35], [5.45, 8.93, 4.43], [1.32, 8.12, 4.88], [9.97, 4.38, 3.72], [4.9, 4.48, 10.28], [2.56, 2.1, 6.71], [8.03, 0.98, 2.4], [5.4, 2.59, 1.47], [5.91, 0.37, 6.1], [0.45, 5.62, 7.84], [1.5, 9.71, 7.01], [3.44, 9.49, 5.69], [5.04, 5.66, 7.12], [5.06, 2.99, 6.82], [2.45, 7.3, 7.22], [3.49, 7.89, 3.3], [3.84, 3.84, 3.02], [4.08, 1.9, 4.81], [2.27, 4.83, 10.03], [4.01, 6.65, 9.21], [9.48, 2.66, 1.48], [5.56, 4.53, 4.66], [1.53, 3.87, 2.04], [4.19, 9.58, 1.76], [10.15, 7.83, 6.96], [0.05, 1.77, 6.74], [5.55, 6.74, 3.24]]}}, "density": {"method": "The volume that VASP's r²SCAN gave after the learned potential's quench.", "known_error": "Against 31 measured amorphous metals it was 3% high on average, and its root-mean-square error in a change was 9%.", "g_per_cm3": 7.64}}